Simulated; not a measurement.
{"formula": "C14H10CdN6S2", "space_group": "P-1", "property": "band gap under pressure", "method": {"name": "r²SCAN+rVV10, from cells of slightly less and more volume with the shape and atoms relaxed, at 0 K", "program": "dft", "known_error": "In our tests of r²SCAN on nine mostly stiff crystals without moments, the gap's dE/d ln V was on average 1.0 eV from the measured one and its dE/dP 7 meV per GPa, though a soft crystal's error per GPa can be many times that."}, "notes": ["Its molecules, chains or layers are only weakly bound to one another, so the modulus, and any slope per GPa, is rough.", "The remaining notes are on the crystal's structure and ground state.", "The gap in r²SCAN+rVV10 is typically 20 to 30% too narrow, by our tests."], "values": {"gap_slope_with_pressure_meV_per_GPa": -220, "gap_slope_with_log_volume_eV": 2.91, "least_direct_gap_slope_with_log_volume_eV": 1.95, "hydrostatic_bulk_modulus_GPa": 13.2}, "structure": {"cell": {"a": 6.027, "b": 7.908, "c": 8.69, "alpha": 109.84, "beta": 101.44, "gamma": 94.21}, "sites": [["Cd", "1a", 0, 0, 0], ["C", "2i", 0.0836, 0.2871, 0.6393], ["C", "2i", 0.0999, 0.6922, 0.4759], ["C", "2i", 0.1124, 0.7795, 0.6475], ["C", "2i", 0.2221, 0.1071, 0.4064], ["C", "2i", 0.2447, 0.1836, 0.5787], ["C", "2i", 0.2694, 0.5785, 0.4226], ["C", "2i", 0.4904, 0.7855, 0.0125], ["N", "2i", 0.0457, 0.1249, 0.2948], ["N", "2i", 0.3297, 0.1721, 0.0069], ["N", "2i", 0.4262, 0.5554, 0.5348], ["H", "2i", 0.1018, 0.3538, 0.7736], ["H", "2i", 0.2545, 0.7677, 0.7394], ["H", "2i", 0.2603, 0.5131, 0.2881], ["H", "2i", 0.3475, 0.0294, 0.3535], ["H", "2i", 0.3911, 0.1676, 0.6647], ["S", "2i", 0.24, 0.7229, 0.0389]], "relaxed_in": "r²SCAN+rVV10", "starting_structure": "a measured one from the Crystallography Open Database"}, "ground_state": {"method": "r²SCAN+rVV10", "program": "dft", "energy_above_hull_meV_per_atom": 279, "band_gap_eV": 2.12, "magnetic_order": "none"}, "notes_on_the_results": {"notes": ["With 2% less and more volume (steps of 0.02 in ln V), and the shape and atoms relaxed, the pressure changes by +0.29 and −0.24 GPa, which is a bulk modulus of 13.2 GPa. Each 1% of volume changes a by 0.08%, b by 0.65% and c by 0.17%, and the angles too.", "The r²SCAN+rVV10 gap changes by −60 meV when squeezed and by +56 meV when stretched, so dE/d ln V is 2.91 eV and dE/dP is −220.3 meV per GPa.", "The least direct gap changes by −40 meV when squeezed and by +37 meV when stretched, so its dE/d ln V is 1.95 eV and its dE/dP is −147.6 meV per GPa.", "The remaining notes are on the crystal's structure and ground state.", "Its volume ends 5% smaller than in the measured structure from which it began. The calculation leaves out thermal and zero-point expansion."]}, "run_times": {"this_property": ["r²SCAN+rVV10 relaxation in a fixed cell, 11 runs (33 atoms, 120 k-points): from 21 s (1 step) to 66 s (8 steps) on 16 vCPUs (AMD EPYC), summing to 8.2 min.", "r²SCAN+rVV10 single point with band energies, 3 runs (33 atoms, 36 k-points): from 12 s (bands at 77 k-points) to 13 s (bands at 53 k-points) on 16 vCPUs (AMD EPYC), summing to 37 s.", "Together these used 2.4 vCPU-hours."]}}